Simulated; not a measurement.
{"formula": "Na2CaP2S6·8H2O", "space_group": "C2/c", "property": "point defect", "of": {"defect": "Ca vacancy"}, "method": {"name": "r²SCAN+rVV10 supercell at one k-point, searched from several starting structures in PBEsol, corrected for its size, and set against HSE06's band edges", "program": "VASP 6.6.1, with our DFT code for the band edges and the permittivity, and pydefect 0.10.1 for the correction"}, "notes": ["Charges from +2 to −2 were calculated, in a supercell of 70 atoms whose images lie 8.6 Å apart. There, at one mean-value k-point, away from Γ, VASP relaxed eight defect structures with PBEsol, and then, with r²SCAN+rVV10, the best at each charge that the defect held. A relaxation stops, often at its first step in the second functional, once it is predicted to gain under 4 meV more in the first or 8 meV in the second, and that gain is counted. One that runs out of steps may have up to 50 meV left. The size correction (after Kumagai and Oba) uses a static permittivity of 5.4 to 5.9 by axis.", "The remaining notes are on the crystal's structure and ground state.", "The gap in r²SCAN+rVV10 is typically 20 to 30% too narrow, by our tests."], "caution": "Some of these results are doubtful; see the notes after them.", "values": {"stable_charges": null, "transition_levels": null, "formation_energy_with_fermi_level_at_valence_band_top_eV": null, "formation_energy_with_fermi_level_in_mid_gap_eV": null}, "structure": {"cell": {"a": 14.459, "b": 9.22, "c": 14.057, "beta": 115.59}, "sites": [["Na", "4c", 0.25, 0.25, 0], ["Na", "4e", 0, 0.1712, 0.25], ["Ca", "4e", 0, 0.7468, 0.25], ["H", "8f", 0.0384, 0.3098, 0.9726], ["H", "8f", 0.0535, 0.0218, 0.9197], ["H", "8f", 0.065, 0.0359, 0.6279], ["H", "8f", 0.0838, 0.4404, 0.9403], ["H", "8f", 0.145, 0.5026, 0.7994], ["H", "8f", 0.1375, 0.4378, 0.6971], ["H", "8f", 0.199, 0.0685, 0.8273], ["H", "8f", 0.2173, 0.215, 0.7826], ["P", "8f", 0.1999, 0.2368, 0.5426], ["O", "8f", 0.0074, 0.0422, 0.6469], ["O", "8f", 0.0818, 0.3335, 0.937], ["O", "8f", 0.0952, 0.4597, 0.7338], ["O", "8f", 0.1831, 0.1727, 0.8232], ["S", "8f", 0.0642, 0.326, 0.4471], ["S", "8f", 0.1885, 0.0209, 0.5653], ["S", "8f", 0.2222, 0.1633, 0.316]], "relaxed_in": "r²SCAN+rVV10", "starting_structure": "a measured one from the Crystallography Open Database"}, "ground_state": {"method": "r²SCAN+rVV10", "program": "our DFT code", "energy_above_hull_meV_per_atom": 12, "magnetic_order": "none"}, "notes_on_the_results": {"notes": ["The band edges are HSE06's, by our DFT code, 4.5 eV apart. Aligned by the mean electrostatic potential, HSE06's valence-band top lies 0.42 eV below r²SCAN+rVV10's, and its conduction-band bottom 0.34 eV above r²SCAN+rVV10's, whose gap is 3.71 eV with the supercell's settings. Unless it is said below, a deep level stays put while those edges move, so its depth changes by that edge's shift.", "The defect's levels aren't settled, since at a charge of +2 and 0 a run didn't finish or didn't settle.", "The study goes on without counting those runs of the defect, so none of the numbers below is settled. That leaves no calculated state at a charge of +2 and 0, though one there may be stable. It may lie far lower, so any formation energy below may be far too high, and any charge beyond those that were calculated is a guess. As the Fermi level rises through the gap, the defect's charge goes from 0 to −1, then −2. (0/−1) isn't settled: at a charge of 0, a state that holds its hole may be missing. (−1/−2) isn't settled: at a charge of −1, its hole might trap itself in so polar a crystal, and no distortion that would trap it was calculated. It isn't known whether the defect can turn positive.", "At a charge of −2, its 8 nearest O (at first 2.42 to 2.50 Å away) move by up to 0.7 Å outwards, and its 2 nearest H (at first 2.95 Å away) move about 0.1 Å inwards.", "Formation energy, not settled: 2.77 eV with the Fermi level in mid-gap (6.74 eV or less at the valence-band top and −1.71 eV at the conduction-band bottom), with a chemical potential, counted from the element at 0 K, of −4.84 eV for Ca, in equilibrium with solid CaHPO₄ from the Materials Project, solid Na₂HPO₄ from the Materials Project and solid NaH₂PO₄ from the Materials Project. By these energies the crystal can't form from H₂ and O₂ at 1000 K and 1 bar (−0.71 eV for H and −1.10 eV for O), so, of the growths that its competing phases allow, the one that needs the least of those gases is taken, whether or not it is the best. Under the conditions that favour it least, it costs 0.04 eV more. Where the energy is below zero, the defect would form until it had moved the Fermi level. These energies put the crystal 12 meV per atom above its competing phases of other formulas, which is within the functional's error, so it is taken as level with them, which narrows the chemical potentials' range or fixes them.", "At a charge of +2 and 0 at least one starting structure didn't settle, or rearranged the whole cell, and is left out.", "These further numbers aren't settled. With a calculated band mass of 3.9 free-electron masses, a hydrogen-like model would bind the hole at a charge of −1 by roughly 6.5 eV, though it doesn't hold for so tight an orbit."], "on_the_method": {"known_error": "This sort of defect wasn't checked systematically, but donors' levels deeper than 0.1 eV were 0.4 eV from measured ones on average, and anion vacancies' 0.6 eV; formation energies were 0.5 eV off for Schottky and Frenkel pairs, nearly all in halides, and a like calculation of neutral oxygen vacancies was 0.8 eV off."}}, "run_times": {"this_property": ["Our DFT code, r²SCAN single point, 2 runs (70 atoms): 6 s (15 k-points) and 23 s (63 k-points) on 16 vCPUs (AMD EPYC).", "Our DFT code, r²SCAN single point with band energies, 4 runs (70 atoms): from 25 s (15 k-points, bands at 30 k-points) to 36 s (15 k-points, bands at 59 k-points) on 16 vCPUs, summing to 1.9 min.", "Our DFT code, HSE06 single point with band energies (70 atoms, 9 k-points, bands at 4 k-points): 3.7 min on 32 vCPUs (Intel Xeon).", "Our DFT code, r²SCAN DFPT Γ-point phonons, permittivity and Born charges with their ground state (70 atoms, 15 k-points, further k-points of its own for the field's response): 3.0 min on 16 vCPUs (Intel Xeon).", "pydefect, finite-size charge corrections, 8 runs: 2 to 3 s each on 4 vCPUs (AMD EPYC), summing to 19 s.", "Its runs, timed or not, include those on the perfect crystal, and any on an element, but not those behind its hull of competing phases."]}}